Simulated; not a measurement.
{"formula": "Bi12GeO20", "space_group": "I23", "property": "the elastic constants, and the bulk, shear and Young's moduli", "method": {"name": "small strains, starting from the crystal as relaxed in LDA", "program": "our DFT code", "run_in": "LDA", "as_run": ["Our DFT code strained the relaxed crystal, in LDA."], "in_general": "The cell is strained slightly along each independent direction, its atoms are relaxed, and the elastic constants are read from the stresses, in the ground state's own method and magnetic order. The moduli are Hill's means for a dense polycrystal at 0 K. They say how a perfect crystal gives at first, and nothing of when it yields or breaks. Our DFT code, VASP or ABINIT gives the forces and stresses, and our own scripts fit the constants to them. Outside our DFT code they also relax the atoms, and they correct VASP's stress for its cutoff."}, "notes": ["Our DFT code strained the relaxed crystal, in LDA."], "structure": {"cell": {"a": 9.991}, "sites": [["Bi", "24f", 0.0143, 0.1744, 0.6799], ["Ge", "2a", 0, 0, 0], ["O", "8c", 0.1019, 0.1019, 0.1019], ["O", "8c", 0.3039, 0.3039, 0.3039], ["O", "24f", 0.0108, 0.3674, 0.2449]], "relaxed_in": "LDA", "starting_structure": "a measured one from the Crystallography Open Database"}, "values": {"bulk_modulus_in_GPa": 70, "shear_modulus_in_GPa": 38, "Young's_modulus_in_GPa": 96}, "notes_on_the_results": {"notes": ["Elastic constants in GPa (atoms relaxed under strains of about 1%): C₁₁ = 141, C₁₂ = 33.9, C₄₄ = 29.8.", "A polycrystal, by Hill's mean: bulk modulus 69.8 GPa, shear modulus 37.8 GPa, Young's modulus 96.1 GPa, Poisson's ratio 0.27."]}, "run_times": {"this_calculation": ["Our DFT code, LDA relaxation in a fixed cell for the elastic constants, 2 runs (33 atoms, 32 k-points): 51 s (8 steps) and 65 s (9 steps) on 16 vCPUs (AMD EPYC).", "Our DFT code, LDA relaxation in a fixed cell for the elastic constants (33 atoms, 32 k-points, 1 step): 30 s on 4 vCPUs (Intel Xeon).", "Together these used 33 vCPU-minutes."]}}